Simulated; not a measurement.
{"formula": "TiMnPt6", "space_group": "P4/mmm", "property": "magnetic ground state among collinear orders", "method": {"name": "r²SCAN", "program": "dft", "known_error": "On metals of V to Ni other than oxides and halides in our tests, it told rightly whether a magnet has a net moment or is an antiferromagnet in 82 of 96, made strong magnets' net moments 14% too large on average, and gave moments to 13 of 22 that have no magnetic order. Its competing phases and elements may have used any of our builds. Put on one zero, their energies agreed within 0.13 meV per atom in nine of ten, but about one magnetic run in fifty ended in another state."}, "notes": ["The moments are spins alone, and a site's is that within a sphere whose radius is about 0.4 of its atom's shortest bond.", "A label such as Pt1 counts that element's sites, in the structure's order.", "The values with spin–orbit coupling rest on a further run, with no atom moved and the spins started along c. All the others leave it out.", "The polarisation is averaged over about 0.1 eV.", "Moments that are too large can reverse the polarisation's sign, as they do in iron.", "In our tests r²SCAN made most magnetic metals' net moments too large, a few by over half. A weak moment can be several times too large, and even a large one may not be real."], "caution": "Some of these results are doubtful; see the notes after them.", "values": {"magnetic_order": "ferromagnetic", "kind_of_order_is_decided_in_this_method": true, "net_moment_μB_per_formula_unit": 4.97, "magnetisation_T": 0.48, "site_moments_μB": {"Mn": 4.17, "Pt1": 0.1, "Pt2": 0.17, "Pt3": 0.14}, "spin_polarisation_at_fermi_level_percent": 8, "with_spin_orbit": {"sizes_of_spin_moments_μB": {"Mn": 4.16, "Pt": 0.15}, "net_spin_moment_μB_per_formula_unit": 5.0}, "without_it_on_the_same_k_points": {"sizes_of_spin_moments_μB": {"Mn": 4.17, "Pt": 0.16}, "net_spin_moment_μB_per_formula_unit": 5.09}, "list_of_orders": [{"order": "parallel spins", "energy_meV_per_magnetic_atom": 0}, {"order": "spins opposed in none of the Mn–Mn pairs at 3.92 Å and half at 7.82 Å", "energy_meV_per_magnetic_atom": 6.5}, {"order": "spins opposed in none of the Mn–Mn pairs at 3.92 Å and all at 7.82 Å", "energy_meV_per_magnetic_atom": 17.3}, {"order": "spins opposed in half of the Mn–Mn pairs at 3.92 Å and all at 7.82 Å", "energy_meV_per_magnetic_atom": 18.0}, {"order": "spins opposed in all of the Mn–Mn pairs at 3.92 Å and none at 7.82 Å", "energy_meV_per_magnetic_atom": 51}]}, "structure": {"cell": {"a": 3.92, "c": 7.815}, "sites": [["Ti", "1a", 0, 0, 0], ["Mn", "1b", 0, 0, 0.5], ["Pt", "1c", 0.5, 0.5, 0], ["Pt", "1d", 0.5, 0.5, 0.5], ["Pt", "4i", 0, 0.5, 0.2459]], "relaxed_in": "r²SCAN", "starting_structure": "a calculated one from the Alexandria database"}, "ground_state": {"method": "r²SCAN", "program": "dft", "energy_above_hull_meV_per_atom": 0}, "notes_on_the_results": {"notes": ["By their coarse meshes of k-points, the list's energies can be several meV off.", "This is the lowest state found from seven collinear starts. The list's distances and energies, per Mn, are from rougher runs with fewer k-points, on the structure relaxed from parallel spins. With the full k-points, and relaxed only where that promised a gain, the best other state of short period (spins opposed in none of the pairs at 3.92 Å and all at 7.82 Å) lies 20 meV per Mn higher. An order that turns over less often, as with two layers up and two down, or unevenly, as with one spin in four, lies closer to parallel spins, at +7.3 meV per Mn with the full k-points, but isn't counted as the best other state. The list leaves out further states, from +21 up."]}}